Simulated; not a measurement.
{"film": "amorphous CaMgSi₂O₆", "guest": "Pb", "charge": "+2", "method": "Plane-wave PAW DFT in our DFT code, at Γ, in fixed periodic cells with one added atom of the guest. Many starts were proposed by a learned potential, and r²SCAN found every structure here, with a cutoff of 330 eV, coarse grids and a held total spin. Energies are single points at those structures, with a free spin and the program's search for lower electronic states, in r²SCAN, r²SCAN+rVV10 and PBEsol at 570 eV, and in HSE06 and DD-PBE0 at 510 eV. (The cutoffs are smooth, and the program's warnings quote their upper ends, 10% higher.) Another method may prefer another site, spin or path than r²SCAN's. DD-PBE0 is PBE0 with 1/ε∞ of exact exchange, here 0.38. A full shell with a wide gap was tested for a magnetic state only in r²SCAN. There is no spin–orbit coupling, and no thermal or zero-point term. A cell's highest filled and lowest empty Kohn–Sham levels are given where they lie at the guest, shifted for its images, which can put them outside the gap.", "cells": "The film is modelled by 6 periodic cells, with no surface, which were chosen from 8 for a low energy, a wide gap and few dangling bonds. First the learned potential PET-MAD-S 1.6 quenched them from the melt at a median rate of about 70 K/ps, with springs to keep hot anions from pairing. r²SCAN, in an earlier build of our DFT code, then aged each by keeping whichever of over 100 local disturbances lowered it, and r²SCAN+rVV10 relaxed it to zero stress. This record uses 2 of them.", "check_against_measurements": "This film and charge haven't been checked. In the method's main check, which it missed, singly charged ions' barriers in SiO₂ and As₂Se₃ were about a quarter too low. Six looser comparisons were from 56% too low to 31% too high, and four disputed or doubtful measurements were missed by factors of 2 to 9.", "known_errors": "Cells' barriers scatter by a median 21% of their mean. A missed chain leaves a barrier too high, and a missed site too low. Searched twice as hard from another seed, 11 barriers under 2.8 eV moved by a mean of 7% (37% at worst). Higher ones are usually too high: 11 moved by a mean of 12% (39% at worst), mostly downwards. The RPA, at r²SCAN's structures, differed from 113 full shells' barriers by a mean of 4%, and VASP's r²SCAN from 14 barriers by 1%. In cells four times as large, 9 barriers at charge +1 moved by a mean of 1.4%, and 3 other saddles weren't found again. Real films have rarer and deeper traps, and other defects, than a few small cells do.", "film_alone": {"atoms_in_a_cell": {"Ca": 11, "Mg": 11, "O": 66, "Si": 22}, "density_g_per_cm3": 2.88, "r²SCAN_permittivity_at_Γ_as_a_median_of_three_cells": {"static": 7.91, "optical": 2.63}, "gap_at_Γ_eV": {"r²SCAN": 4.8, "r²SCAN+rVV10": 4.7, "PBEsol": 4.13, "HSE06": 5.9, "DD-PBE0": 7.95}}, "definitions": "A cell's barrier is the highest top on the lowest chain of hops found that takes the guest from its lowest site to a site at least 10 Å away, and counts from the lowest site. The search, in r²SCAN, pulled the guest from the low sites in many directions, ran elastic bands between some of them, converged the saddles that mattered, and relaxed to both sides of each. The other methods were run only at the first site and r²SCAN's one or two highest tops, so they can miss their own highest. It's that atom's own barrier, with no field and no other defect. The charge is the whole cell's, and the barrier has no correction for its images. The film's strain energy is that of its atoms as they stand, with the guest taken away, over the untouched film. Its lasting change compares the last site with the first, each emptied and relaxed. Two of the film's atoms count as bonded up to 0.33 Å over their covalent radii's sum, unless both are Si, Ge, B or P and they share two or more N, O or C neighbours. A bond is listed as broken or made only if their distance also changes by over 0.5 Å, and a metal's contacts with metals, Si or Ge aren't listed.", "this_charge's_mean_energy_over_the_stablest_at_mid-gap_eV": {"r²SCAN": 0.0, "HSE06": 0.0}, "mean_barrier_eV": {"r²SCAN": 3.61, "r²SCAN+rVV10": 3.6, "PBEsol": 3.31, "HSE06": 3.62, "DD-PBE0": 3.68}, "methods_spread_percent_of_r²SCAN's": 10, "methods_agree_on_the_cells'_order": true, "rates": {"about": "log₁₀ of the rate a second of such a move, from each method's mean barrier, with an assumed prefactor of 10¹³ a second, no field, and the film and the charge unchanged. An error of 0.2 eV is 1.5 powers of ten at 400 °C.", "100 °C": {"r²SCAN": -35.8, "r²SCAN+rVV10": -35.6, "PBEsol": -31.7, "HSE06": -35.9, "DD-PBE0": -36.7, "r²SCAN's_slowest_and_fastest_cells": [-49.1, -22.5]}, "400 °C": {"r²SCAN": -14.0, "r²SCAN+rVV10": -14.0, "PBEsol": -11.8, "HSE06": -14.1, "DD-PBE0": -14.6, "r²SCAN's_slowest_and_fastest_cells": [-21.4, -6.7]}}, "by_cell": {"cell 1": {"search": "5 paths that a learned potential proposed, 269 pulls and 6 bands met 126 sites and 37 converged saddles, in 12,975 force calls, of which the last 3,765 gained little or nothing.", "barrier_eV": {"r²SCAN": 2.63, "r²SCAN+rVV10": 2.6, "PBEsol": 2.53, "HSE06": 2.7, "DD-PBE0": 2.76}, "r²SCAN": {"lowest_site": {"film's_bonds_changed": {"broken": {"Ca–O": 5, "Mg–O": 1}, "made": {"Ca–O": 5, "Mg–O": 1}}, "neighbours_Å": "O 2.31, O 2.39, O 2.58, O 2.67", "guest's_Bader_charge_e": 1.48, "cell's_moment_μB": 0, "film's_strain_energy_eV": 3.2, "atoms_within_3.6_Å_of_the_guest_xyz": "O 1.46 0.55 -1.71; O -1.63 -0.45 -1.69; O -1.64 1.99 -0.07; O 1.11 -2.34 -0.65; O 2.21 -0.88 1.65; O -2.21 -1.51 1.79; O 0.76 3.07 -1.06; Si 1.68 2.13 -1.95; Mg 1.66 -2.76 1.13"}, "highest_top": {"distance_from_the_lowest_site_Å": 5.2, "film's_bonds_changed_since_then": {"broken": {"Ca–O": 9, "Mg–O": 2}, "made": {"Ca–O": 9, "Mg–O": 3}}, "neighbours_Å": "O 2.24, O 2.25, O 2.59, O 2.71, Mg 3.00", "guest's_Bader_charge_e": 1.36, "cell's_moment_μB": 0, "lowest_empty_level": {"over_the_film's_valence_edge_eV": 2.85, "share_on_the_guest": 0.51}, "film's_strain_energy_eV": 2.91, "atoms_within_3.6_Å_of_the_guest_xyz": "O 1.48 0.19 -1.67; O -1.23 -1.70 -0.81; O 0.43 0.97 2.36; O -2.00 0.68 -1.70; Si -2.52 -0.87 -1.27; Mg -1.56 1.36 2.17; Si 1.05 -0.75 -2.88; O -1.92 2.50 0.43; Ca 3.20 0.16 -0.12; Si 1.37 -0.27 2.95; O 2.59 -0.67 1.98; O -0.46 -0.42 -3.35; O 1.14 -2.30 -2.46; Si -1.30 0.97 -3.17; O 2.74 -2.30 -0.23"}, "hops": [{"top_eV": 2.26, "neighbours_at_the_top_Å": "O 2.12, O 2.24, O 2.50, O 2.65, Ca 2.86", "next_site_eV": 1.67, "neighbours_there_Å": "O 2.19, O 2.25, O 2.32, Ca 3.04", "guest_moves_Å": 0.5, "film's_largest_move_Å": 4.4}, {"top_eV": 2.54, "neighbours_at_the_top_Å": "O 2.38, O 2.48, O 2.52, O 2.54", "next_site_eV": 0.16, "neighbours_there_Å": "O 2.38, O 2.45", "guest_moves_Å": 3.3, "film's_largest_move_Å": 3.2, "lesser_sites_passed": 4}, {"top_eV": 2.18, "neighbours_at_the_top_Å": "O 2.28, O 2.40, O 2.60, O 2.63, Ca 2.93", "next_site_eV": 0.38, "neighbours_there_Å": "O 2.39, O 2.48, O 2.58, Si 2.85", "guest_moves_Å": 3.9, "film's_largest_move_Å": 3.4, "lesser_sites_passed": 3}, {"top_eV": 2.63, "neighbours_at_the_top_Å": "O 2.24, O 2.25, O 2.59, O 2.71, Mg 3.00", "next_site_eV": 0.48, "neighbours_there_Å": "O 2.41, O 2.45, O 2.49, O 2.50", "guest_moves_Å": 4.3, "film's_largest_move_Å": 2.3, "lesser_sites_passed": 1}, {"top_eV": 2.53, "neighbours_at_the_top_Å": "O 2.30, O 2.49, O 2.51, O 2.53", "next_site_eV": 0.57, "neighbours_there_Å": "O 2.41, O 2.44, O 2.54, O 2.65", "guest_moves_Å": 3.7, "film's_largest_move_Å": 3.7, "lesser_sites_passed": 2}, {"top_eV": 2.34, "neighbours_at_the_top_Å": "O 2.33, O 2.33, O 2.36, O 2.54, Ca 3.21", "next_site_eV": 2.27, "neighbours_there_Å": "O 2.22, O 2.30, O 2.33, O 2.59, Ca 3.05", "guest_moves_Å": 2.4, "film's_largest_move_Å": 1.5}], "film's_bonds_changed_at_the_end": {"broken": {"Ca–O": 11, "Mg–O": 2}, "made": {"Ca–O": 11, "Mg–O": 1, "Si–O": 1}}, "lasting_change_in_the_film_eV": -0.58}}, "cell 2": {"search": "8 paths that a learned potential proposed, 877 pulls (125 of them drawing together atoms of the film that had lost a bond) and 23 bands met 349 sites and 72 converged saddles, in 43,552 force calls, of which the last 6,306 gained little or nothing. It had gone on from a lower site that was found after it first ended.", "barrier_eV": {"r²SCAN": 4.6, "r²SCAN+rVV10": 4.6, "PBEsol": 4.09, "HSE06": 4.55, "DD-PBE0": 4.59}, "r²SCAN": {"lowest_site": {"film's_bonds_changed": {"broken": {"Ca–O": 32, "Mg–O": 9, "Si–O": 3}, "made": {"Ca–O": 34, "Mg–O": 12, "Si–O": 2}}, "neighbours_Å": "O 2.33, O 2.41, O 2.62", "guest's_Bader_charge_e": 1.47, "cell's_moment_μB": 0, "film's_strain_energy_eV": 2.36, "atoms_within_3.6_Å_of_the_guest_xyz": "O -1.36 -1.73 -0.75; O 1.68 -1.13 -1.31; O -1.34 1.37 -1.78; O 0.21 -1.24 2.45; O 1.98 1.40 -1.49; O -2.38 0.26 1.76; O 0.32 3.11 -0.25; Mg 3.34 0.32 -0.46; O -0.59 2.25 2.46; O 2.99 0.34 1.59; Mg -1.70 -1.19 2.75; Si 1.45 2.91 -1.36; Mg -1.45 -1.72 -2.72; Mg -1.60 3.09 -0.87; Si -2.17 1.81 2.22"}, "highest_top": {"distance_from_the_lowest_site_Å": 1.8, "film's_bonds_changed_since_then": {"broken": {"Ca–O": 10, "Mg–O": 1}, "made": {"Ca–O": 10, "Mg–O": 3}}, "neighbours_Å": "O 2.31, O 2.36, O 2.49, O 2.51, Ca 2.93, Ca 2.97", "guest's_Bader_charge_e": 1.36, "cell's_moment_μB": 0, "lowest_empty_level": {"over_the_film's_valence_edge_eV": 2.37, "share_on_the_guest": 0.44}, "film's_strain_energy_eV": 4.37, "atoms_within_3.6_Å_of_the_guest_xyz": "O -2.22 -0.54 -0.34; O -1.41 1.65 0.93; O -0.49 -2.01 1.38; O 2.39 -0.73 0.29; O -0.48 2.24 -1.65; Si -2.76 0.81 0.47; Ca 1.22 -0.71 2.57; Ca -0.95 -0.72 -2.72; Mg 2.50 -0.61 -1.93; O 0.93 -1.94 -2.41; O 1.10 0.60 -3.00; Mg -2.51 -1.78 1.39; O 2.23 2.70 -0.05; Si 0.63 2.15 -2.81"}, "hops": [{"top_eV": 4.6, "top_is": "the highest point of a pull or a band, as no saddle converged", "neighbours_at_the_top_Å": "O 2.31, O 2.36, O 2.49, O 2.51, Ca 2.93, Ca 2.97", "next_site_eV": 1.06, "neighbours_there_Å": "O 2.39, O 2.42, O 2.49, O 2.52, O 2.70", "guest_moves_Å": 6.9, "film's_largest_move_Å": 4.5}, {"top_eV": 3.42, "top_is": "the highest point of a pull or a band, as no saddle converged", "neighbours_at_the_top_Å": "O 2.26, O 2.38, O 2.46, O 2.46, O 2.52, O 2.71, Mg 2.89", "next_site_eV": 1.02, "neighbours_there_Å": "O 2.39, O 2.40, O 2.44, O 2.53", "guest_moves_Å": 0.3, "film's_largest_move_Å": 0.6}, {"top_eV": 1.86, "top_is": "the highest point of a pull or a band, as no saddle converged", "neighbours_at_the_top_Å": "O 2.32, O 2.32, O 2.40, O 2.65", "next_site_eV": 0.97, "neighbours_there_Å": "O 2.29, O 2.36, O 2.51, O 2.56, O 2.58", "guest_moves_Å": 0.4, "film's_largest_move_Å": 1.6}, {"top_eV": 3.82, "neighbours_at_the_top_Å": "O 2.28, O 2.42, O 2.51, O 2.56, Mg 2.88", "next_site_eV": 2.88, "neighbours_there_Å": "O 2.38, O 2.38, O 2.45, O 2.68", "guest_moves_Å": 5.0, "film's_largest_move_Å": 2.0, "lesser_sites_passed": 1}], "film's_bonds_changed_at_the_end": {"broken": {"Ca–O": 16}, "made": {"Ca–O": 17, "Mg–O": 1}}, "lasting_change_in_the_film_eV": 0.3}}}, "doubts": ["Some of these results are doubtful; see the notes after them."], "notes_on_the_results": {"doubts": ["The highest top in cell 2 is the highest point of a pull or a band, as no saddle converged, so it's rough."]}, "run_times": ["further relaxations at one charge, in r²SCAN at the searches' cutoff, in our DFT code, 2 runs (111 atoms): 64 to 72 s each on one H100.", "a stretch of the search for hops, in r²SCAN at the searches' cutoff, in our DFT code, 6 runs (111 atoms): 304 to 3,187 s each on one H100.", "searches for saddles and their ends with a learned potential, and not DFT, 6 runs (111 atoms): 219 to 705 s each on one shared H100.", "saddles from proposed paths, in r²SCAN at the searches' cutoff, in our DFT code, 3 runs (111 atoms): 51 to 110 s each on one H100.", "single points in r²SCAN, with the search for lower states, in our DFT code, 9 runs (110 to 111 atoms): 102 to 430 s each on 8 vCPUs (AMD EPYC 9755).", "single points in r²SCAN, then r²SCAN+rVV10, then PBEsol, with the search for lower states, in our DFT code, 5 runs (111 atoms): 94 to 131 s each on 8 vCPUs (AMD EPYC 9755).", "single points in HSE06, then DD-PBE0, with the search for lower states, in our DFT code, 5 runs (111 atoms): 16 to 32 s each on one H100.", "relaxations of the film with the guest taken out, in r²SCAN at the searches' cutoff, in our DFT code, 3 runs (110 atoms): 271 to 555 s each on 4 vCPUs (AMD EPYC 9755)."]}